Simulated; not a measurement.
{"formula": "SiO2", "space_group": "C2/c", "property": "surface energy and band edges", "of": {"face": "(1 1 0)", "termination": "Si, with O at 0.28 Å beneath it as cut"}, "method": {"name": "r²SCAN on a slab, with HSE06 for the band edges that are marked so", "program": "dft", "known_error": "In our tests on ten faces, ionisation energies were on average 0.4 eV off in HSE06 and 0.8 in r²SCAN, and up to 1.1 and 1.7 too low (MgO), and seven faces' affinities 0.3 and 0.4 eV off on average, and up to 0.9 and 1.2; the surface energy is untested."}, "notes": ["The cut parts groups that share a corner in the crystal, and leaves the bridging O on only one of them. Such a face may bond again in a way that wasn't found, and lie much lower.", "The band edges are the crystal's own, and leave out the face's states in the gap.", "The cut breaks 3.9 Si–O (1.61 Å) bonds per nm², for the two new faces together.", "The slab is bare and stoichiometric. A learned potential (PET-OMat) chose its cut and starting positions, from which r²SCAN relaxed it, with its middle held. A reconstruction may have been missed.", "The remaining notes are on the crystal's structure and ground state.", "The gap in r²SCAN is typically 20 to 30% too narrow, by our tests."], "caution": "Some of these results are doubtful; see the notes after them.", "structure": {"cell": {"a": 13.786, "b": 4.867, "c": 8.708, "beta": 128.84}, "sites": [["Si", "4e", 0, 0.0317, 0.25], ["Si", "8f", 0.1666, 0.2518, 0.1533], ["O", "8f", 0.0638, 0.2249, 0.1853], ["O", "8f", 0.1059, 0.1607, 0.9315], ["O", "8f", 0.2121, 0.4331, 0.6867]], "relaxed_in": "r²SCAN", "starting_structure": "a measured one from the Crystallography Open Database", "slab": {"atoms": 90, "thickness_A": 22.2, "surface_cell": {"a": 7.31, "b": 7.35, "gamma": 107.1}}}, "values": {"surface_energy_J_per_m2": 1.67, "ionisation_energy_eV": 8.25, "electron_affinity_eV": 1.66, "ionisation_energy_hse06_eV": 9.13, "electron_affinity_hse06_eV": 1.35, "gap_at_face_eV": 3.1, "filled_surface_states_above_valence_top_eV": 2.45, "empty_surface_states_below_conduction_bottom_eV": 1.04, "tensile_surface_stress_averaged_over_directions_N_per_m": -0.5, "outer_atoms_move_out_from_slab_middle_A": {"Si": -0.71}}, "measured": ["Measured on SiO2 (phase not stated): electron affinity 0.9 eV.", "Measured on SiO2 (amorphous): electron affinity 0.9 eV (298 K).", "Measured on SiO2 (amorphous): electron affinity 0.9 eV (300 K, approximate).", "Measured on SiO2 (amorphous): ionisation energy 9.4 eV.", "Measured on SiO2 (amorphous): mean surface energy 0.259 J/m² (296 K, surface enthalpy, dried precipitated silica gel, heat of solution calorimetry).", "Measured on SiO2 (amorphous, fused silica): mean surface energy 0.3 J/m² (approximate, solid-vapour)."], "ground_state": {"method": "r²SCAN", "program": "dft", "energy_above_hull_meV_per_atom": 0, "magnetic_order": "none"}, "notes_on_the_results": {"notes": ["The face's states suggest that broken Si–O bonds are left dangling, and a face that rebonds can have a far lower energy and other band edges.", "The gap is wider than any in our tests, so the band edges may be off by more than in those."]}, "run_times": {"this_property": ["The learned potential PET-OMat, first guess at the structure, which DFT may not use (18 atoms): 13 s on 4 vCPUs (AMD EPYC).", "The learned potential PET-OMat, screening and relaxations of candidate slabs, 4 runs: from 2.9 min (at most 128 atoms, 1 face) to 11 min (at most 128 atoms, 14 faces) on 16 vCPUs (AMD EPYC), summing to 23 min.", "r²SCAN relaxation in a fixed cell, 5 runs (cell with vacuum): from 17 s (36 atoms, 12 k-points, 9 steps) to 46 s (90 atoms, 9 k-points, 7 steps) on 16 vCPUs (AMD EPYC), summing to 2.2 min.", "r²SCAN single point, 6 runs (cell with vacuum): from 8 s (36 atoms, 15 k-points) to 22 s (90 atoms, 9 k-points) on 16 vCPUs (AMD EPYC), summing to 76 s.", "r²SCAN single point, 4 runs: from 12 s (18 atoms, 60 k-points) to 13 s (36 atoms, 6 k-points, cell with vacuum) on 4 vCPUs (AMD EPYC), summing to 49 s.", "r²SCAN single point with band energies, 2 runs (cell with vacuum): 29 s (54 atoms, 15 k-points, bands at 29 k-points) and 55 s (90 atoms, 9 k-points, bands at 20 k-points) on 16 vCPUs (AMD EPYC).", "r²SCAN single point with band energies, 2 runs (18 atoms, bands at 1 k-point): 5 s (30 k-points) and 6 s (36 k-points) on 4 vCPUs (AMD EPYC).", "HSE06 single point with band energies (18 atoms, 30 k-points, bands at 1 k-point): 27 s on 16 vCPUs (Intel Xeon).", "HSE06 single point, 2 runs (cell with vacuum): 4.2 min (36 atoms, 6 k-points) and 10 min (54 atoms, 4 k-points) on 16 vCPUs (AMD EPYC).", "Together these used 12 vCPU-hours.", "These runs were for 3 cuts of its faces together."]}}